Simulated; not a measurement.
{"formula": "Sr2CuAsN", "space_group": "P2_1/m", "property": "electric field gradients and quadrupole couplings", "method": {"name": "r²SCAN", "program": "dft", "known_error": "In our tests on 74 crystals, 83 quadrupole couplings of various elements lay typically 10% from the measured ones, and within 25% four times in five, though small ones can be far off."}, "notes": ["The gradients are for atoms at rest. Vzz is the tensor's principal value of largest size. A coupling is the size of eQVzz/h, for the isotope's tabulated quadrupole moment Q (Stone, IAEA, INDC(NDS)-0833, 2021). A site's number counts its element's sites in the structure's order."], "caution": "Some of these results are doubtful; see the notes after them.", "structure": {"cell": {"a": 6.835, "b": 3.847, "c": 8.824, "beta": 109.03}, "sites": [["Sr", "2e", 0.1981, 0.25, 0.3788], ["Sr", "2e", 0.2086, 0.25, 0.9684], ["Cu", "2e", 0.5335, 0.25, 0.7536], ["As", "2e", 0.6851, 0.25, 0.3017], ["N", "2e", 0.8207, 0.25, 0.8287]], "relaxed_in": "r²SCAN", "starting_structure": "a calculated one from the Alexandria database"}, "values": {"sites": {"Sr1": {"Vzz_1e21_V_per_m2": 6.91, "asymmetry": 0.01, "isotope": "87Sr", "quadrupole_coupling_size_MHz": 50.9, "highest_NQR_line_MHz": 8.49}, "Sr2": {"Vzz_1e21_V_per_m2": -0.88, "asymmetry": 0.35, "isotope": "87Sr", "quadrupole_coupling_size_MHz": 6.51, "highest_NQR_line_MHz": 1.07}, "Cu": {"Vzz_1e21_V_per_m2": -7.24, "asymmetry": 0.17, "Vzz_axis": "towards a neighbouring N", "isotope": "63Cu", "quadrupole_coupling_size_MHz": 38.5, "highest_NQR_line_MHz": 19.4}, "As": {"Vzz_1e21_V_per_m2": 13.9, "asymmetry": 0.66, "isotope": "75As", "quadrupole_coupling_size_MHz": 105, "highest_NQR_line_MHz": 56.0}, "N": {"Vzz_1e21_V_per_m2": -1.77, "asymmetry": 0.16, "isotope": "14N", "quadrupole_coupling_size_MHz": 0.876, "highest_NQR_line_MHz": 0.692}}}, "ground_state": {"method": "r²SCAN", "program": "dft", "energy_above_hull_meV_per_atom": 59, "magnetic_order": "none"}, "notes_on_the_results": {"notes": ["By Löwdin's projections, Cu's d orbitals hold 9.59 electrons, and dxy + dx²−y² − (dxz + dyz)/2 − dz² is +0.17, with z along the axis of Vzz. These counts move charge from anions to cations, so they compare only between sites with like neighbours, and to about 0.03 electron. A positive imbalance makes Vzz more positive, but uneven p orbitals, which aren't counted, often outweigh it.", "At Sr1, Sr2, As and N, a coarser mesh of k-points may change the gradient by up to a quarter, or by 0.04 × 10²¹ V/m² where it is small."]}, "run_times": {"this_property": ["r²SCAN single point with electric field gradients, 2 runs (10 atoms): 15 s (840 k-points) and 29 s (1,760 k-points) on 16 vCPUs (AMD EPYC).", "r²SCAN single point (10 atoms, 384 k-points): 15 s on 16 vCPUs (AMD EPYC).", "Together these used 16 vCPU-minutes."]}}